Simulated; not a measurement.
{"material": "amorphous PTaO₅ on 4H-SiC", "family": "amorphous insulators on GaN and silicon carbide", "design": {"channel": "4H-SiC", "host": "P", "guest": "Ta", "share": 0.5, "nitrogen": 0}, "what": "one periodic stack of amorphous PTaO₅ and 4H-SiC(0001), with two interfaces", "formula": "Ta14C120H24O82P14Si120", "method": "Quenched from the melt with the learned potential PET-MAD, and partly relaxed in r²SCAN with the channel's inner planes held. The barriers use this stack's line-up, HSE06 edges for the channel, and dielectric-dependent PBE0 edges for the vibrating glass. The channel is two mirrored halves, whose backs are capped with hydrogen and face each other across a gap.", "check_against_measurements": {"summary": "Barriers for holes were compared with 18 photoemission values from three groups, mostly of simple oxides on GaN. A change of insulator within one group's values was 0.63 eV off, against 1.03 eV for predicting no change, but among the metal oxides alone it was hardly better than predicting no change. Barriers for electrons failed the same check (1.6 eV off, no better than no change), and oxynitrides, the interface's own dipole and the other properties are unchecked.", "properties": {"barrier for holes": {"bar": "missed, with an error in a change of 0.63 eV, where 0.5 was allowed and predicting no change gives 1.03", "least_change_taken_as_resolved": "0.65 eV"}}, "failed": {"barrier for electrons": "an error in a change of 1.63 eV, against a bar of 0.50 and 1.60 for predicting no change"}}, "known_limit": "Against 12 measured cases on GaN and SiC, ten of this method's conduction edges were within about 0.8 eV, as often high as low. MgO's was about 3 eV too low, and that of an oxide of Al and Ti 1.5 eV too high. So a change in the barrier for electrons between insulators was no better than predicting none.", "caveats": ["By our own rule, a cell is partly crystallised if its cations' strongest Bragg peak is over half a perfect crystal's. Glassy ones have 0.15 to 0.4 of it, and some lie between.", "The hybrid's gaps of these glasses can miss those of real films by about 2 eV either way. Silica's is 9.9 eV against a measured 8.9 (Afanas'ev and Stesmans, 2000), and MgO's barriers on GaN are 2.3 eV for holes and 0.1 for electrons, against a measured 1.2 and 2.8 (Supardan and colleagues, 2019)."], "quench_ps": 13.8, "partly_crystallised": false, "strongest_bragg_peak_of_the_cations": 0.268, "barriers_ev": {"electrons": 1.168, "holes": 2.101}, "r2scan_gap_at_one_k_point_ev": 2.659, "largest_force_left_ev_angstrom": 0.1, "structure_from_learned_potential": {"lattice_angstrom": [[9.228, 5.328, 0.0], [-9.228, 5.328, 0.0], [0.0, 0.0, 48.389]], "sites_fractional": [["Si", 0.0021, 0.5028, 0.565], ["Si", 0.17, 0.8396, 0.5682], ["Si", 0.003, 0.0104, 0.566], ["Si", 0.1716, 0.3421, 0.5676], ["Si", 0.3359, 0.6676, 0.5673], ["Si", 0.337, 0.1751, 0.5653], ["Si", 0.4989, 0.5048, 0.5669], ["Si", 0.6837, 0.8396, 0.569], ["Si", 0.5045, 0.0061, 0.5663], ["Si", 0.6637, 0.3341, 0.5618], ["Si", 0.8343, 0.6583, 0.5676], ["Si", 0.8314, 0.1734, 0.5659], ["C", 0.17, 0.6727, 0.5542], ["C", 0.335, 0.004, 0.5541], ["C", 0.1692, 0.1727, 0.5534], ["C", 0.3351, 0.5043, 0.5525], ["C", 0.508, 0.8366, 0.5562], ["C", 0.4991, 0.3398, 0.5518], ["C", 0.6722, 0.6687, 0.5551], ["C", 0.8359, 0.0069, 0.5534], ["C", 0.6663, 0.1678, 0.5511], ["C", 0.8361, 0.5006, 0.5517], ["C", 0.9993, 0.8351, 0.5558], ["C", 0.0023, 0.3363, 0.5538], ["Si", 0.1676, 0.668, 0.5147], ["Si", 0.3334, 0.0004, 0.5146], ["Si", 0.1671, 0.1681, 0.5144], ["Si", 0.3334, 0.5005, 0.5143], ["Si", 0.5022, 0.8337, 0.5155], ["Si", 0.4989, 0.3345, 0.5136], ["Si", 0.6676, 0.6671, 0.5151], ["Si", 0.833, 0.0009, 0.5144], ["Si", 0.6665, 0.1661, 0.5133], ["Si", 0.8341, 0.5006, 0.5134], ["Si", 0.9995, 0.8332, 0.5152], ["Si", 0.0006, 0.3337, 0.5145], ["C", 0.1667, 0.5, 0.5014], ["C", 0.3333, 0.8333, 0.5014], ["C", 0.1667, 1.0, 0.5014], ["C", 0.3333, 0.3333, 0.5014], ["C", 0.5, 0.6667, 0.5014], ["C", 0.5, 0.1667, 0.5014], ["C", 0.6667, 0.5, 0.5014], ["C", 0.8333, 0.8333, 0.5014], ["C", 0.6667, 1.0, 0.5014], ["C", 0.8333, 0.3333, 0.5014], ["C", 0.0, 0.6667, 0.5014], ["C", 0.0, 0.1667, 0.5014], ["Si", 0.1667, 0.5, 0.4623], ["Si", 0.3333, 0.8333, 0.4623], ["Si", 0.1667, 1.0, 0.4623], ["Si", 0.3333, 0.3333, 0.4623], ["Si", 0.5, 0.6667, 0.4623], ["Si", 0.5, 0.1667, 0.4623], ["Si", 0.6667, 0.5, 0.4623], ["Si", 0.8333, 0.8333, 0.4623], ["Si", 0.6667, 1.0, 0.4623], ["Si", 0.8333, 0.3333, 0.4623], ["Si", 0.0, 0.6667, 0.4623], ["Si", 0.0, 0.1667, 0.4623], ["C", 0.1667, 0.6667, 0.4492], ["C", 0.3333, 0.0, 0.4492], ["C", 0.1667, 0.1667, 0.4492], ["C", 0.3333, 0.5, 0.4492], ["C", 0.5, 0.8333, 0.4492], ["C", 0.5, 0.3333, 0.4492], ["C", 0.6667, 0.6667, 0.4492], ["C", 0.8333, 0.0, 0.4492], ["C", 0.6667, 0.1667, 0.4492], ["C", 0.8333, 0.5, 0.4492], ["C", 0.0, 0.8333, 0.4492], ["C", 0.0, 0.3333, 0.4492], ["Si", 0.1667, 0.6667, 0.4102], ["Si", 0.3333, 0.0, 0.4102], ["Si", 0.1667, 0.1667, 0.4102], ["Si", 0.3333, 0.5, 0.4102], ["Si", 0.5, 0.8333, 0.4102], ["Si", 0.5, 0.3333, 0.4102], ["Si", 0.6667, 0.6667, 0.4102], ["Si", 0.8333, 0.0, 0.4102], ["Si", 0.6667, 0.1667, 0.4102], ["Si", 0.8333, 0.5, 0.4102], ["Si", 0.0, 0.8333, 0.4102], ["Si", 0.0, 0.3333, 0.4102], ["C", 1.0, 0.5, 0.3973], ["C", 0.1667, 0.8333, 0.3973], ["C", 0.0, 0.0, 0.3973], ["C", 0.1667, 0.3333, 0.3973], ["C", 0.3333, 0.6667, 0.3973], ["C", 0.3333, 0.1667, 0.3973], ["C", 0.5, 0.5, 0.3973], ["C", 0.6667, 0.8333, 0.3973], ["C", 0.5, 1.0, 0.3973], ["C", 0.6667, 0.3333, 0.3973], ["C", 0.8333, 0.6667, 0.3973], ["C", 0.8333, 0.1667, 0.3973], ["Si", 1.0, 0.5, 0.3582], ["Si", 0.1667, 0.8333, 0.3582], ["Si", 0.0, 0.0, 0.3582], ["Si", 0.1667, 0.3333, 0.3582], ["Si", 0.3333, 0.6667, 0.3582], ["Si", 0.3333, 0.1667, 0.3582], ["Si", 0.5, 0.5, 0.3582], ["Si", 0.6667, 0.8333, 0.3582], ["Si", 0.5, 1.0, 0.3582], ["Si", 0.6667, 0.3333, 0.3582], ["Si", 0.8333, 0.6667, 0.3582], ["Si", 0.8333, 0.1667, 0.3582], ["C", 0.1667, 0.6667, 0.3452], ["C", 0.3333, 0.0, 0.3452], ["C", 0.1667, 0.1667, 0.3452], ["C", 0.3333, 0.5, 0.3452], ["C", 0.5, 0.8333, 0.3452], ["C", 0.5, 0.3333, 0.3452], ["C", 0.6667, 0.6667, 0.3452], ["C", 0.8333, 0.0, 0.3452], ["C", 0.6667, 0.1667, 0.3452], ["C", 0.8333, 0.5, 0.3452], ["C", 0.0, 0.8333, 0.3452], ["C", 0.0, 0.3333, 0.3452], ["H", 0.1667, 0.6667, 0.3231], ["H", 0.3333, 0.0, 0.3231], ["H", 0.1667, 0.1667, 0.3231], ["H", 0.3333, 0.5, 0.3231], ["H", 0.5, 0.8333, 0.3231], ["H", 0.5, 0.3333, 0.3231], ["H", 0.6667, 0.6667, 0.3231], ["H", 0.8333, 0.0, 0.3231], ["H", 0.6667, 0.1667, 0.3231], ["H", 0.8333, 0.5, 0.3231], ["H", 0.0, 0.8333, 0.3231], ["H", 0.0, 0.3333, 0.3231], ["Si", 0.001, 0.4987, 0.9997], ["Si", 0.1636, 0.8306, 0.0022], ["Si", 0.9979, 0.997, 0.9999], ["Si", 0.166, 0.3339, 0.9996], ["Si", 0.3297, 0.6628, 0.9997], ["Si", 0.3361, 0.1699, 0.0008], ["Si", 0.4991, 0.4969, 0.0016], ["Si", 0.6692, 0.8327, 1.0], ["Si", 0.4972, 0.995, 0.9997], ["Si", 0.6626, 0.3331, 0.0004], ["Si", 0.8328, 0.667, 0.9996], ["Si", 0.8332, 0.1657, 0.9979], ["C", 0.1658, 0.6654, 0.0137], ["C", 0.3331, 1.0, 0.0125], ["C", 0.1665, 0.166, 0.0118], ["C", 0.333, 0.4988, 0.0131], ["C", 0.4993, 0.8306, 0.0121], ["C", 0.4996, 0.3324, 0.0149], ["C", 0.6658, 0.6649, 0.0131], ["C", 0.8332, 0.001, 0.0128], ["C", 0.6647, 0.1649, 0.0113], ["C", 0.8326, 0.4988, 0.0118], ["C", 0.9982, 0.8317, 0.0138], ["C", 0.9982, 0.331, 0.0126], ["Si", 0.1663, 0.666, 0.0523], ["Si", 0.3337, 0.0003, 0.0521], ["Si", 0.1664, 0.1667, 0.0517], ["Si", 0.3331, 0.4999, 0.0521], ["Si", 0.5, 0.8328, 0.0517], ["Si", 0.5, 0.3332, 0.053], ["Si", 0.6667, 0.6666, 0.0521], ["Si", 0.8335, 0.0007, 0.0518], ["Si", 0.6665, 0.1662, 0.0514], ["Si", 0.8333, 0.5, 0.0516], ["Si", 0.9992, 0.8328, 0.0524], ["Si", 0.9994, 0.3325, 0.0517], ["C", 0.1667, 0.5, 0.0649], ["C", 0.3333, 0.8333, 0.0649], ["C", 0.1667, 1.0, 0.0649], ["C", 0.3333, 0.3333, 0.0649], ["C", 0.5, 0.6667, 0.0649], ["C", 0.5, 0.1667, 0.0649], ["C", 0.6667, 0.5, 0.0649], ["C", 0.8333, 0.8333, 0.0649], ["C", 0.6667, 1.0, 0.0649], ["C", 0.8333, 0.3333, 0.0649], ["C", 0.0, 0.6667, 0.0649], ["C", 0.0, 0.1667, 0.0649], ["Si", 0.1667, 0.5, 0.1041], ["Si", 0.3333, 0.8333, 0.1041], ["Si", 0.1667, 1.0, 0.1041], ["Si", 0.3333, 0.3333, 0.1041], ["Si", 0.5, 0.6667, 0.1041], ["Si", 0.5, 0.1667, 0.1041], ["Si", 0.6667, 0.5, 0.1041], ["Si", 0.8333, 0.8333, 0.1041], ["Si", 0.6667, 1.0, 0.1041], ["Si", 0.8333, 0.3333, 0.1041], ["Si", 0.0, 0.6667, 0.1041], ["Si", 0.0, 0.1667, 0.1041], ["C", 0.1667, 0.6667, 0.1171], ["C", 0.3333, 0.0, 0.1171], ["C", 0.1667, 0.1667, 0.1171], ["C", 0.3333, 0.5, 0.1171], ["C", 0.5, 0.8333, 0.1171], ["C", 0.5, 0.3333, 0.1171], ["C", 0.6667, 0.6667, 0.1171], ["C", 0.8333, 0.0, 0.1171], ["C", 0.6667, 0.1667, 0.1171], ["C", 0.8333, 0.5, 0.1171], ["C", 0.0, 0.8333, 0.1171], ["C", 0.0, 0.3333, 0.1171], ["Si", 0.1667, 0.6667, 0.1561], ["Si", 0.3333, 0.0, 0.1561], ["Si", 0.1667, 0.1667, 0.1561], ["Si", 0.3333, 0.5, 0.1561], ["Si", 0.5, 0.8333, 0.1561], ["Si", 0.5, 0.3333, 0.1561], ["Si", 0.6667, 0.6667, 0.1561], ["Si", 0.8333, 0.0, 0.1561], ["Si", 0.6667, 0.1667, 0.1561], ["Si", 0.8333, 0.5, 0.1561], ["Si", 0.0, 0.8333, 0.1561], ["Si", 0.0, 0.3333, 0.1561], ["C", 1.0, 0.5, 0.169], ["C", 0.1667, 0.8333, 0.169], ["C", 0.0, 0.0, 0.169], ["C", 0.1667, 0.3333, 0.169], ["C", 0.3333, 0.6667, 0.169], ["C", 0.3333, 0.1667, 0.169], ["C", 0.5, 0.5, 0.169], ["C", 0.6667, 0.8333, 0.169], ["C", 0.5, 1.0, 0.169], ["C", 0.6667, 0.3333, 0.169], ["C", 0.8333, 0.6667, 0.169], ["C", 0.8333, 0.1667, 0.169], ["Si", 1.0, 0.5, 0.2081], ["Si", 0.1667, 0.8333, 0.2081], ["Si", 0.0, 0.0, 0.2081], ["Si", 0.1667, 0.3333, 0.2081], ["Si", 0.3333, 0.6667, 0.2081], ["Si", 0.3333, 0.1667, 0.2081], ["Si", 0.5, 0.5, 0.2081], ["Si", 0.6667, 0.8333, 0.2081], ["Si", 0.5, 1.0, 0.2081], ["Si", 0.6667, 0.3333, 0.2081], ["Si", 0.8333, 0.6667, 0.2081], ["Si", 0.8333, 0.1667, 0.2081], ["C", 0.1667, 0.6667, 0.2212], ["C", 0.3333, 0.0, 0.2212], ["C", 0.1667, 0.1667, 0.2212], ["C", 0.3333, 0.5, 0.2212], ["C", 0.5, 0.8333, 0.2212], ["C", 0.5, 0.3333, 0.2212], ["C", 0.6667, 0.6667, 0.2212], ["C", 0.8333, 0.0, 0.2212], ["C", 0.6667, 0.1667, 0.2212], ["C", 0.8333, 0.5, 0.2212], ["C", 0.0, 0.8333, 0.2212], ["C", 0.0, 0.3333, 0.2212], ["H", 0.1667, 0.6667, 0.2433], ["H", 0.3333, 0.0, 0.2433], ["H", 0.1667, 0.1667, 0.2433], ["H", 0.3333, 0.5, 0.2433], ["H", 0.5, 0.8333, 0.2433], ["H", 0.5, 0.3333, 0.2433], ["H", 0.6667, 0.6667, 0.2433], ["H", 0.8333, 0.0, 0.2433], ["H", 0.6667, 0.1667, 0.2433], ["H", 0.8333, 0.5, 0.2433], ["H", 0.0, 0.8333, 0.2433], ["H", 0.0, 0.3333, 0.2433], ["O", 0.1356, 0.6481, 0.9203], ["O", 0.322, 0.5421, 0.9164], ["Ta", 0.6607, 0.1979, 0.6203], ["O", 0.4961, 0.3425, 0.9231], ["O", 0.9589, 0.2462, 0.7315], ["O", 0.9119, 0.6321, 0.7605], ["O", 0.635, 0.3358, 0.9663], ["O", 0.8038, 0.4, 0.6356], ["O", 0.9985, 0.645, 0.6415], ["O", 0.6936, 0.6057, 0.7126], ["O", 0.7862, 0.1387, 0.8844], ["Ta", 0.3382, 0.6901, 0.6747], ["O", 0.2206, 0.6751, 0.7072], ["O", 0.4528, 0.6068, 0.8268], ["Ta", 0.4988, 0.6735, 0.9007], ["O", 0.5027, 0.2231, 0.6386], ["O", 0.8329, 0.6128, 0.6016], ["O", 0.6159, 0.4951, 0.7678], ["O", 0.4885, 0.5139, 0.6001], ["Ta", 0.4682, 0.4911, 0.7907], ["O", 0.9863, 0.9783, 0.9667], ["O", 0.5285, 0.1391, 0.6911], ["P", 0.5987, 0.0479, 0.6828], ["O", 0.4958, 0.5279, 0.8743], ["O", 0.3004, 0.1177, 0.7077], ["O", 0.3407, 0.196, 0.5988], ["P", 0.8816, 0.9422, 0.6219], ["O", 0.6917, 0.7234, 0.8459], ["O", 0.1261, 0.8766, 0.7315], ["P", 0.4984, 0.3372, 0.953], ["O", 0.641, 0.0837, 0.6527], ["P", 0.9317, 0.3338, 0.7564], ["Ta", 0.5985, 0.8524, 0.8345], ["O", 0.6837, 0.8406, 0.795], ["P", 0.4625, 0.1611, 0.7201], ["O", 0.1609, 0.8302, 0.9681], ["O", 0.0048, 0.3366, 0.9207], ["O", 0.7928, 0.9951, 0.7525], ["Ta", 0.8323, 0.1593, 0.923], ["O", 0.3454, 0.3373, 0.6417], ["Ta", 0.874, 0.0601, 0.7165], ["O", 0.8659, 0.0077, 0.9222], ["Ta", 0.1529, 0.8179, 0.9305], ["O", 0.4778, 0.9727, 0.9655], ["O", 0.7923, 0.3398, 0.7471], ["Ta", 0.3415, 0.5149, 0.6257], ["O", 0.4288, 0.822, 0.8088], ["O", 0.5178, 0.0325, 0.5998], ["O", 0.2759, 0.8064, 0.6541], ["P", 0.5558, 0.5728, 0.8447], ["O", 0.5017, 0.783, 0.8699], ["O", 0.9232, 0.5675, 0.7124], ["O", 0.7428, 0.8576, 0.7042], ["O", 0.3866, 0.6159, 0.7761], ["P", 0.4925, 0.9695, 0.9336], ["P", 0.9008, 0.5385, 0.6199], ["O", 0.1859, 0.3645, 0.6006], ["O", 0.7397, 0.8501, 0.6023], ["P", 0.6297, 0.7039, 0.7143], ["O", 0.5025, 0.8913, 0.6884], ["O", 0.0165, 0.5008, 0.9664], ["O", 0.1076, 0.895, 0.6811], ["O", 0.9949, 0.8302, 0.9193], ["O", 0.5592, 0.4577, 0.8264], ["O", 0.6497, 0.3275, 0.5946], ["Ta", 0.1365, 0.8554, 0.6412], ["O", 0.8346, 0.6835, 0.9659], ["O", 0.9195, 0.262, 0.7825], ["O", 0.3299, 0.6525, 0.6006], ["Ta", 0.1603, 0.4911, 0.9419], ["O", 0.8001, 0.9924, 0.845], ["O", 0.169, 0.3516, 0.966], ["O", 0.2381, 0.0675, 0.6416], ["O", 0.8739, 0.2686, 0.8392], ["P", 0.381, 0.7573, 0.7798], ["O", 0.3204, 0.3233, 0.7862], ["O", 0.6883, 0.8331, 0.9666], ["O", 0.2128, 0.5148, 0.6562], ["P", 0.6612, 0.8635, 0.7654], ["O", 0.548, 0.3224, 0.7236], ["P", 0.3602, 0.2123, 0.6306], ["O", 0.4972, 0.4711, 0.9675], ["O", 0.4489, 0.0584, 0.7412], ["O", 0.6731, 0.7136, 0.917], ["O", 0.6121, 0.0394, 0.8427], ["O", 0.7446, 0.109, 0.6982], ["O", 0.1721, 0.8491, 0.6022], ["O", 0.0009, 0.0391, 0.5994], ["O", 0.9937, 0.5064, 0.5993], ["O", 0.4789, 0.6474, 0.7039], ["Ta", 0.8337, 0.8326, 0.9421], ["O", 0.9436, 0.8475, 0.6325], ["O", 0.0445, 0.0447, 0.7114], ["Ta", 0.0844, 0.6635, 0.7347], ["O", 0.252, 0.7544, 0.7673], ["O", 0.4998, 0.8383, 0.924], ["P", 0.1463, 0.9781, 0.708], ["O", 0.637, 0.7315, 0.7476], ["O", 0.8078, 0.1838, 0.5993], ["P", 0.7806, 0.1285, 0.8516], ["O", 0.3086, 0.6457, 0.9665], ["O", 0.3639, 0.1965, 0.9666], ["O", 0.6235, 0.1114, 0.9256], ["O", 0.472, 0.6769, 0.6483], ["O", 0.3521, 0.9612, 0.9215], ["O", 0.8589, 0.0231, 0.6439], ["Ta", 0.7527, 0.4984, 0.7407], ["O", 0.8291, 0.1657, 0.9642], ["O", 0.0623, 0.4882, 0.7516], ["O", 0.5234, 0.8752, 0.7612]]}, "structure_after_r2scan": {"lattice_angstrom": [[9.228, 5.328, 0.0], [-9.228, 5.328, 0.0], [0.0, 0.0, 48.389]], "sites_fractional": [["Si", 0.0012, 0.5008, 0.5649], ["Si", 0.1693, 0.8376, 0.568], ["Si", 0.0021, 0.0082, 0.5661], ["Si", 0.1701, 0.3393, 0.5671], ["Si", 0.3349, 0.6656, 0.5673], ["Si", 0.3363, 0.1727, 0.5653], ["Si", 0.4983, 0.5027, 0.5667], ["Si", 0.6825, 0.8374, 0.569], ["Si", 0.5032, 0.0041, 0.5663], ["Si", 0.6629, 0.3319, 0.5619], ["Si", 0.8331, 0.6561, 0.5676], ["Si", 0.8309, 0.1713, 0.5658], ["C", 0.1693, 0.6708, 0.5543], ["C", 0.3343, 0.0023, 0.5541], ["C", 0.1686, 0.1704, 0.5535], ["C", 0.3344, 0.5027, 0.5525], ["C", 0.5071, 0.8348, 0.5563], ["C", 0.4984, 0.3376, 0.5519], ["C", 0.6713, 0.6668, 0.5551], ["C", 0.8353, 0.0049, 0.5534], ["C", 0.6657, 0.166, 0.5511], ["C", 0.8351, 0.4987, 0.5518], ["C", 0.9986, 0.8334, 0.556], ["C", 0.0014, 0.3347, 0.5537], ["Si", 0.1675, 0.6676, 0.5148], ["Si", 0.3333, 0.0001, 0.5146], ["Si", 0.167, 0.1677, 0.5144], ["Si", 0.3334, 0.5002, 0.5143], ["Si", 0.5021, 0.8333, 0.5155], ["Si", 0.4987, 0.3341, 0.5137], ["Si", 0.6675, 0.6667, 0.5151], ["Si", 0.8329, 0.0006, 0.5145], ["Si", 0.6664, 0.1658, 0.5133], ["Si", 0.8338, 0.5001, 0.5135], ["Si", 0.9993, 0.8328, 0.5152], ["Si", 0.0003, 0.3333, 0.5144], ["C", 0.1667, 0.5, 0.5014], ["C", 0.3333, 0.8333, 0.5014], ["C", 0.1667, 1.0, 0.5014], ["C", 0.3333, 0.3333, 0.5014], ["C", 0.5, 0.6667, 0.5014], ["C", 0.5, 0.1667, 0.5014], ["C", 0.6667, 0.5, 0.5014], ["C", 0.8333, 0.8333, 0.5014], ["C", 0.6667, 1.0, 0.5014], ["C", 0.8333, 0.3333, 0.5014], ["C", 0.0, 0.6667, 0.5014], ["C", 0.0, 0.1667, 0.5014], ["Si", 0.1667, 0.5, 0.4623], ["Si", 0.3333, 0.8333, 0.4623], ["Si", 0.1667, 1.0, 0.4623], ["Si", 0.3333, 0.3333, 0.4623], ["Si", 0.5, 0.6667, 0.4623], ["Si", 0.5, 0.1667, 0.4623], ["Si", 0.6667, 0.5, 0.4623], ["Si", 0.8333, 0.8333, 0.4623], ["Si", 0.6667, 1.0, 0.4623], ["Si", 0.8333, 0.3333, 0.4623], ["Si", 0.0, 0.6667, 0.4623], ["Si", 0.0, 0.1667, 0.4623], ["C", 0.1667, 0.6667, 0.4492], ["C", 0.3333, 0.0, 0.4492], ["C", 0.1667, 0.1667, 0.4492], ["C", 0.3333, 0.5, 0.4492], ["C", 0.5, 0.8333, 0.4492], ["C", 0.5, 0.3333, 0.4492], ["C", 0.6667, 0.6667, 0.4492], ["C", 0.8333, 0.0, 0.4492], ["C", 0.6667, 0.1667, 0.4492], ["C", 0.8333, 0.5, 0.4492], ["C", 0.0, 0.8333, 0.4492], ["C", 0.0, 0.3333, 0.4492], ["Si", 0.1667, 0.6667, 0.4102], ["Si", 0.3333, 0.0, 0.4102], ["Si", 0.1667, 0.1667, 0.4102], ["Si", 0.3333, 0.5, 0.4102], ["Si", 0.5, 0.8333, 0.4102], ["Si", 0.5, 0.3333, 0.4102], ["Si", 0.6667, 0.6667, 0.4102], ["Si", 0.8333, 0.0, 0.4102], ["Si", 0.6667, 0.1667, 0.4102], ["Si", 0.8333, 0.5, 0.4102], ["Si", 0.0, 0.8333, 0.4102], ["Si", 0.0, 0.3333, 0.4102], ["C", 1.0, 0.5, 0.3973], ["C", 0.1667, 0.8333, 0.3973], ["C", 0.0, 0.0, 0.3973], ["C", 0.1667, 0.3333, 0.3973], ["C", 0.3333, 0.6667, 0.3973], ["C", 0.3333, 0.1667, 0.3973], ["C", 0.5, 0.5, 0.3973], ["C", 0.6667, 0.8333, 0.3973], ["C", 0.5, 1.0, 0.3973], ["C", 0.6667, 0.3333, 0.3973], ["C", 0.8333, 0.6667, 0.3973], ["C", 0.8333, 0.1667, 0.3973], ["Si", 1.0, 0.5, 0.3582], ["Si", 0.1667, 0.8333, 0.3582], ["Si", 0.0, 0.0, 0.3582], ["Si", 0.1667, 0.3333, 0.3582], ["Si", 0.3333, 0.6667, 0.3582], ["Si", 0.3333, 0.1667, 0.3582], ["Si", 0.5, 0.5, 0.3582], ["Si", 0.6667, 0.8333, 0.3582], ["Si", 0.5, 1.0, 0.3582], ["Si", 0.6667, 0.3333, 0.3582], ["Si", 0.8333, 0.6667, 0.3582], ["Si", 0.8333, 0.1667, 0.3582], ["C", 0.1667, 0.6667, 0.3452], ["C", 0.3333, 0.0, 0.3452], ["C", 0.1667, 0.1667, 0.3452], ["C", 0.3333, 0.5, 0.3452], ["C", 0.5, 0.8333, 0.3452], ["C", 0.5, 0.3333, 0.3452], ["C", 0.6667, 0.6667, 0.3452], ["C", 0.8333, 0.0, 0.3452], ["C", 0.6667, 0.1667, 0.3452], ["C", 0.8333, 0.5, 0.3452], ["C", 0.0, 0.8333, 0.3452], ["C", 0.0, 0.3333, 0.3452], ["H", 0.1667, 0.6667, 0.3231], ["H", 0.3333, 0.0, 0.3231], ["H", 0.1667, 0.1667, 0.3231], ["H", 0.3333, 0.5, 0.3231], ["H", 0.5, 0.8333, 0.3231], ["H", 0.5, 0.3333, 0.3231], ["H", 0.6667, 0.6667, 0.3231], ["H", 0.8333, 0.0, 0.3231], ["H", 0.6667, 0.1667, 0.3231], ["H", 0.8333, 0.5, 0.3231], ["H", 0.0, 0.8333, 0.3231], ["H", 0.0, 0.3333, 0.3231], ["Si", 0.0002, 0.498, 0.9999], ["Si", 0.1632, 0.8301, 0.0018], ["Si", 0.9976, 0.9968, 0.0], ["Si", 0.1653, 0.3332, 0.9998], ["Si", 0.3293, 0.6623, 0.9998], ["Si", 0.3355, 0.169, 0.0009], ["Si", 0.4986, 0.4962, 0.0016], ["Si", 0.6689, 0.8325, 0.0], ["Si", 0.4969, 0.9948, 0.9997], ["Si", 0.6622, 0.3323, 0.0005], ["Si", 0.8323, 0.6666, 0.9997], ["Si", 0.8324, 0.1652, 0.9977], ["C", 0.1653, 0.6652, 0.0136], ["C", 0.3326, 0.9992, 0.0124], ["C", 0.1661, 0.1656, 0.0119], ["C", 0.3328, 0.4983, 0.0131], ["C", 0.499, 0.8303, 0.012], ["C", 0.4992, 0.3319, 0.0149], ["C", 0.6651, 0.6643, 0.0131], ["C", 0.833, 0.001, 0.0128], ["C", 0.6643, 0.1645, 0.0113], ["C", 0.8321, 0.4984, 0.0118], ["C", 0.9983, 0.8315, 0.0137], ["C", 0.9975, 0.3303, 0.0127], ["Si", 0.1662, 0.666, 0.0522], ["Si", 0.3334, 0.0001, 0.052], ["Si", 0.1663, 0.1665, 0.0517], ["Si", 0.3331, 0.4998, 0.052], ["Si", 0.4999, 0.8326, 0.0516], ["Si", 0.4999, 0.3331, 0.0529], ["Si", 0.6664, 0.6663, 0.052], ["Si", 0.8334, 0.0007, 0.0517], ["Si", 0.6665, 0.1661, 0.0514], ["Si", 0.8332, 0.4998, 0.0516], ["Si", 0.9992, 0.8327, 0.0522], ["Si", 0.9992, 0.3322, 0.0516], ["C", 0.1667, 0.5, 0.0649], ["C", 0.3333, 0.8333, 0.0649], ["C", 0.1667, 1.0, 0.0649], ["C", 0.3333, 0.3333, 0.0649], ["C", 0.5, 0.6667, 0.0649], ["C", 0.5, 0.1667, 0.0649], ["C", 0.6667, 0.5, 0.0649], ["C", 0.8333, 0.8333, 0.0649], ["C", 0.6667, 1.0, 0.0649], ["C", 0.8333, 0.3333, 0.0649], ["C", 0.0, 0.6667, 0.0649], ["C", 0.0, 0.1667, 0.0649], ["Si", 0.1667, 0.5, 0.1041], ["Si", 0.3333, 0.8333, 0.1041], ["Si", 0.1667, 1.0, 0.1041], ["Si", 0.3333, 0.3333, 0.1041], ["Si", 0.5, 0.6667, 0.1041], ["Si", 0.5, 0.1667, 0.1041], ["Si", 0.6667, 0.5, 0.1041], ["Si", 0.8333, 0.8333, 0.1041], ["Si", 0.6667, 1.0, 0.1041], ["Si", 0.8333, 0.3333, 0.1041], ["Si", 0.0, 0.6667, 0.1041], ["Si", 0.0, 0.1667, 0.1041], ["C", 0.1667, 0.6667, 0.1171], ["C", 0.3333, 0.0, 0.1171], ["C", 0.1667, 0.1667, 0.1171], ["C", 0.3333, 0.5, 0.1171], ["C", 0.5, 0.8333, 0.1171], ["C", 0.5, 0.3333, 0.1171], ["C", 0.6667, 0.6667, 0.1171], ["C", 0.8333, 0.0, 0.1171], ["C", 0.6667, 0.1667, 0.1171], ["C", 0.8333, 0.5, 0.1171], ["C", 0.0, 0.8333, 0.1171], ["C", 0.0, 0.3333, 0.1171], ["Si", 0.1667, 0.6667, 0.1561], ["Si", 0.3333, 0.0, 0.1561], ["Si", 0.1667, 0.1667, 0.1561], ["Si", 0.3333, 0.5, 0.1561], ["Si", 0.5, 0.8333, 0.1561], ["Si", 0.5, 0.3333, 0.1561], ["Si", 0.6667, 0.6667, 0.1561], ["Si", 0.8333, 0.0, 0.1561], ["Si", 0.6667, 0.1667, 0.1561], ["Si", 0.8333, 0.5, 0.1561], ["Si", 0.0, 0.8333, 0.1561], ["Si", 0.0, 0.3333, 0.1561], ["C", 1.0, 0.5, 0.169], ["C", 0.1667, 0.8333, 0.169], ["C", 0.0, 0.0, 0.169], ["C", 0.1667, 0.3333, 0.169], ["C", 0.3333, 0.6667, 0.169], ["C", 0.3333, 0.1667, 0.169], ["C", 0.5, 0.5, 0.169], ["C", 0.6667, 0.8333, 0.169], ["C", 0.5, 1.0, 0.169], ["C", 0.6667, 0.3333, 0.169], ["C", 0.8333, 0.6667, 0.169], ["C", 0.8333, 0.1667, 0.169], ["Si", 1.0, 0.5, 0.2081], ["Si", 0.1667, 0.8333, 0.2081], ["Si", 0.0, 0.0, 0.2081], ["Si", 0.1667, 0.3333, 0.2081], ["Si", 0.3333, 0.6667, 0.2081], ["Si", 0.3333, 0.1667, 0.2081], ["Si", 0.5, 0.5, 0.2081], ["Si", 0.6667, 0.8333, 0.2081], ["Si", 0.5, 1.0, 0.2081], ["Si", 0.6667, 0.3333, 0.2081], ["Si", 0.8333, 0.6667, 0.2081], ["Si", 0.8333, 0.1667, 0.2081], ["C", 0.1667, 0.6667, 0.2212], ["C", 0.3333, 0.0, 0.2212], ["C", 0.1667, 0.1667, 0.2212], ["C", 0.3333, 0.5, 0.2212], ["C", 0.5, 0.8333, 0.2212], ["C", 0.5, 0.3333, 0.2212], ["C", 0.6667, 0.6667, 0.2212], ["C", 0.8333, 0.0, 0.2212], ["C", 0.6667, 0.1667, 0.2212], ["C", 0.8333, 0.5, 0.2212], ["C", 0.0, 0.8333, 0.2212], ["C", 0.0, 0.3333, 0.2212], ["H", 0.1667, 0.6667, 0.2433], ["H", 0.3333, 0.0, 0.2433], ["H", 0.1667, 0.1667, 0.2433], ["H", 0.3333, 0.5, 0.2433], ["H", 0.5, 0.8333, 0.2433], ["H", 0.5, 0.3333, 0.2433], ["H", 0.6667, 0.6667, 0.2433], ["H", 0.8333, 0.0, 0.2433], ["H", 0.6667, 0.1667, 0.2433], ["H", 0.8333, 0.5, 0.2433], ["H", 0.0, 0.8333, 0.2433], ["H", 0.0, 0.3333, 0.2433], ["O", 0.1349, 0.6466, 0.9209], ["O", 0.3205, 0.5363, 0.9169], ["Ta", 0.6599, 0.1929, 0.6203], ["O", 0.4953, 0.3382, 0.9233], ["O", 0.9518, 0.2264, 0.732], ["O", 0.9053, 0.6114, 0.761], ["O", 0.6344, 0.3346, 0.9664], ["O", 0.8022, 0.3945, 0.6356], ["O", 0.995, 0.6387, 0.6416], ["O", 0.6859, 0.5864, 0.7138], ["O", 0.7859, 0.1393, 0.8834], ["Ta", 0.3303, 0.6766, 0.6745], ["O", 0.2141, 0.6589, 0.7077], ["O", 0.4582, 0.6054, 0.8281], ["Ta", 0.4976, 0.6705, 0.9019], ["O", 0.5034, 0.2217, 0.6389], ["O", 0.8303, 0.6079, 0.6017], ["O", 0.6111, 0.4784, 0.7685], ["O", 0.4867, 0.509, 0.6001], ["Ta", 0.4724, 0.4836, 0.7929], ["O", 0.9871, 0.9797, 0.9667], ["O", 0.5176, 0.1192, 0.6913], ["P", 0.5924, 0.0329, 0.6824], ["O", 0.5093, 0.5315, 0.8753], ["O", 0.2924, 0.1002, 0.7094], ["O", 0.3377, 0.1881, 0.5991], ["P", 0.8807, 0.9382, 0.622], ["O", 0.6966, 0.7371, 0.8469], ["O", 0.1172, 0.8544, 0.7316], ["P", 0.4976, 0.3353, 0.9532], ["O", 0.6346, 0.0734, 0.6525], ["P", 0.9261, 0.3131, 0.7573], ["Ta", 0.5866, 0.8478, 0.8352], ["O", 0.6751, 0.8281, 0.7953], ["P", 0.4545, 0.1398, 0.7207], ["O", 0.1605, 0.8291, 0.9677], ["O", 0.0048, 0.3357, 0.9205], ["O", 0.7791, 0.9795, 0.752], ["Ta", 0.8312, 0.1589, 0.9225], ["O", 0.3407, 0.3297, 0.6415], ["Ta", 0.8655, 0.0424, 0.7162], ["O", 0.8628, 0.0065, 0.922], ["Ta", 0.152, 0.8178, 0.93], ["O", 0.4797, 0.9744, 0.9655], ["O", 0.7857, 0.3188, 0.7491], ["Ta", 0.3374, 0.5068, 0.625], ["O", 0.4201, 0.8106, 0.8088], ["O", 0.5158, 0.0293, 0.5998], ["O", 0.2708, 0.7951, 0.6543], ["P", 0.5682, 0.5812, 0.846], ["O", 0.496, 0.7758, 0.8707], ["O", 0.9136, 0.5425, 0.7131], ["O", 0.7353, 0.8386, 0.7047], ["O", 0.3786, 0.5979, 0.7778], ["P", 0.4918, 0.969, 0.9336], ["P", 0.8982, 0.5333, 0.6197], ["O", 0.1822, 0.3596, 0.6002], ["O", 0.7399, 0.8462, 0.6024], ["P", 0.622, 0.6847, 0.715], ["O", 0.4986, 0.8757, 0.688], ["O", 0.0142, 0.4977, 0.9665], ["O", 0.1037, 0.8829, 0.6812], ["O", 0.9931, 0.8304, 0.9194], ["O", 0.5806, 0.4715, 0.8277], ["O", 0.6477, 0.322, 0.5947], ["Ta", 0.134, 0.8483, 0.6409], ["O", 0.8336, 0.6827, 0.9661], ["O", 0.9187, 0.2407, 0.7831], ["O", 0.3286, 0.6483, 0.6007], ["Ta", 0.1585, 0.4893, 0.9425], ["O", 0.7872, 0.0076, 0.8406], ["O", 0.1674, 0.349, 0.9661], ["O", 0.2405, 0.0607, 0.6423], ["O", 0.8192, 0.2712, 0.8384], ["P", 0.3723, 0.7389, 0.7802], ["O", 0.3273, 0.3131, 0.7918], ["O", 0.6887, 0.8342, 0.9667], ["O", 0.2059, 0.5034, 0.6556], ["P", 0.652, 0.8472, 0.7656], ["O", 0.5418, 0.3007, 0.7247], ["P", 0.3592, 0.2061, 0.6308], ["O", 0.4966, 0.4697, 0.9674], ["O", 0.4421, 0.0357, 0.7414], ["O", 0.6726, 0.7117, 0.9179], ["O", 0.5823, 0.0242, 0.8464], ["O", 0.7376, 0.093, 0.6981], ["O", 0.1714, 0.8448, 0.6022], ["O", 0.9996, 0.0363, 0.5997], ["O", 0.9924, 0.5032, 0.5992], ["O", 0.472, 0.6293, 0.7045], ["Ta", 0.8353, 0.8331, 0.9426], ["O", 0.9438, 0.8442, 0.6325], ["O", 0.0353, 0.0235, 0.7129], ["Ta", 0.0763, 0.6427, 0.735], ["O", 0.2411, 0.7324, 0.768], ["O", 0.4994, 0.837, 0.9245], ["P", 0.1383, 0.9596, 0.7087], ["O", 0.6301, 0.714, 0.7484], ["O", 0.8067, 0.1797, 0.5993], ["P", 0.753, 0.1293, 0.8512], ["O", 0.3078, 0.6441, 0.9666], ["O", 0.363, 0.1955, 0.9667], ["O", 0.6227, 0.1104, 0.9251], ["O", 0.4665, 0.6658, 0.6488], ["O", 0.3523, 0.9612, 0.9216], ["O", 0.8566, 0.0166, 0.6444], ["Ta", 0.7456, 0.4771, 0.7415], ["O", 0.828, 0.1651, 0.9639], ["O", 0.0553, 0.4673, 0.752], ["O", 0.5107, 0.8525, 0.761]]}, "definitions": "The barrier for holes is the channel's valence edge less the insulator's, and that for electrons is the insulator's conduction edge less the channel's. By our own rule, the glass's valence edge passes over one filled level for every 20 anions, which in oxides usually puts it 0.2 to 0.7 eV under the highest, and with nitrogen can put it further. Its conduction edge passes over up to as many empty levels that are spread over fewer than ten atoms.", "run_times": ["r²SCAN and HSE06 on the channel's crystal (8 atoms): 8 s on 16 vCPUs (Intel Xeon).", "melt, quench and vibrations of the glass with PET-MAD, 6 runs (105 atoms): 805 to 1,474 s each on 4 vCPUs (AMD EPYC, Intel Xeon).", "r²SCAN relaxation of the glass in the DFT code, 6 runs (105 atoms): 225 to 546 s each on 16 vCPUs (AMD EPYC, Intel Xeon).", "levels of the glass in the DFT code, once with HSE06 and twice with dielectric-dependent PBE0, 6 runs (105 atoms): 241 to 330 s each on 16 vCPUs (AMD EPYC).", "melt and quench of the insulator on the channel with PET-MAD, 10 runs (278 atoms): 673 to 1,725 s each on 16 vCPUs (AMD EPYC, Intel Xeon).", "r²SCAN relaxation of the stack in the DFT code, 10 runs (374 atoms): 181 to 528 s each on 16 vCPUs (AMD EPYC, Intel Xeon)."]}